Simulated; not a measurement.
{"fragment": "MoI", "formula": "MoI", "covered_by": "O*, 9 in the cell, or 8.0 a nm²", "face": "Mo(110)", "about": "Part of a network of reactions for the thermal atomic layer deposition of Mo on itself. The slab was cut from the crystal at rev-vdW-DF2's lattice (a = 3.149 Å), and is 6.7 Å thick, with its lowest 50% of atoms held. In rev-vdW-DF2's tests of this slab with Cl, CO and an adatom, a finer k-mesh than the energies' moved an energy of adsorption by up to 0.03 eV (1.5%), a wider cell (where the site was the same) by 0.02 eV (0.8%), and more held layers by 0.02 eV (0.9%), where the percentages are of those energies' mean size. ", "method": "Plane-wave PAW DFT in our DFT code. rev-vdW-DF2 made the structures and vibrations, from starts that learned potentials proposed, and r²SCAN+rVV10, optB88-vdW and RPBE are single points on those structures. optB88-vdW is close kin to rev-vdW-DF2, so their agreement shows little. RPBE has no dispersion, so it binds large fragments too weakly, to the slab and to each other. A star marks what is adsorbed. Energies are electronic, with no zero-point energy unless they say so. PET-MAD ran with D3 dispersion. The slab is Mo64, with its lowest 32 atoms held, in a cell of 1.12 nm² by 22.5 Å, with a dipole correction. Its k-mesh is 2×2 shifted for structures and 3×3 for energies, which are extrapolated from a Gaussian smearing of 0.2 eV. Each energy had a search for lower electronic states. rev-vdW-DF2's also tested for a magnet, and the other methods have spin only where it found one. In a bond or a structure the slab's atoms are marked (s) and the layer's (l), and z is from the slab's highest atom under the layer alone. Atoms count as bonded within 1.22 times the sum of their covalent radii plus 0.1 Å, and hollows of different stacking aren't told apart. Wavenumbers are with the slab held still, so by the reduced mass the stretch of a bond to one of its atoms is too low, by up to about half where that atom is much the lighter. The layer is held still too, so the stretch of a heavy atom's bond to one of its light atoms can be several times too low. The layer's copies are spectators, and whatever the equation names is added to them. Every structure has that same count, which stay whole on the slab but are arranged anew, and its energy is taken against the layer alone, as its own search arranged it, which needn't be the lowest way. What is added can squeeze the spectators into the rest of a small cell, which can cost more than on a wide face at this coverage. Only a metal atom that is added, bare or in a complex, may bond to spectators, and not if one of its ligands is their like. Any other bond to one counts as another species, and so as another step. Whether such a layer would form, or last at a process's temperature, isn't tested here.", "the_layer_alone_in_rev-vdW-DF2": {"copies_by_their_bonds": {"O to 3 Mo": 9}}, "known_errors": ["Against 9 binding energies of H, O and small molecules on Ru, Rh and Ir, derived from measurements, the mean absolute error was 0.33 eV (29% of the mean size) in rev-vdW-DF2, 0.49 (43%) in r²SCAN+rVV10, 0.33 (29%) in optB88-vdW and 0.29 (25%) in RPBE. In rev-vdW-DF2, all of them were too strong. RPBE's error is mostly that of NH₃ and two alkanes, which it binds too weakly or not at all. In rev-vdW-DF2, 7 differences between them of over 0.2 eV (0.61 on average) were 25% off, and 100% had the right sign. So rev-vdW-DF2 missed our pass mark (0.2 eV and 25%, with differences under 50% off and 85% right in sign). Trends between faces are barely tested. No measured case had a halogen, a precursor or a large ligand, or was on Mo or a compound.", "In all 26 whole reactions that were checked against tabulated enthalpies (of metal halides, carbonyls and RuO₄), all four methods put the way from the gaseous precursor to the film too far uphill, by a mean 1.6 to 1.9 eV a molecule (47% to 57% of the mean size). Their spread doesn't show this error, and how it's shared among the steps is unknown.", "That check is of clean faces. Among spectators only two values were checked, water's binding among O on Ru and CO's barrier to burning among O on Rh (with 0.44 of a layer, against the measured 0.5), and the mean absolute error was 0.18 eV (20% of the mean size) in rev-vdW-DF2, 0.33 (37%) in r²SCAN+rVV10, 0.18 (21%) in optB88-vdW and 0.27 (30%) in RPBE. These are too few for a pass.", "A lower arrangement may exist. A fragment that is no step's reactant has seldom had such a start.", "Of 161 random states and tops on covered faces, a search twice as long from another seed found one lower by over 0.1 eV for 29 (18%), by 1.12 eV at most, and only a higher one for 25. It found one for 1 of the 2 that had none.", "In 14 random cases with no spin in the narrower cells, VASP's r²SCAN+rVV10 gave the saddles' heights over their two ends within 0.008 eV of this program's on average (1.0% of their mean size), and 0.04 eV at worst."], "search": "The learned potential PET-MAD relaxed 56 starts, and then 48 changes to the lowest. Another learned potential relaxed the lowest again. DFT relaxed 3 of the proposed structures.", "reaction": "Mo(solid) + HI(g) → MoI* + 0.5 H2(g)", "its_energy_eV": {"covered": {"rev-vdW-DF2": -0.5, "r²SCAN+rVV10": -0.55, "optB88-vdW": -0.54, "RPBE": 0.03, "range": "0.58 eV, 143% of their mean size (0.05 eV without RPBE)", "signs": "too near zero to tell"}, "clean": {"rev-vdW-DF2": -1.43, "r²SCAN+rVV10": -1.56, "optB88-vdW": -1.51, "RPBE": -0.97}}, "rise_from_the_clean_face_eV": {"rev-vdW-DF2": 0.92, "r²SCAN+rVV10": 1.01, "optB88-vdW": 0.96, "RPBE": 0.99, "range": "0.09 eV, 9% of their mean size (0.09 eV without RPBE)", "signs": "agree"}, "in_rev-vdW-DF2": {"bonded": "Mo to 4 Mo; I to 2 Mo; Mo to a spectator's O", "bonded_on_the_clean_face": "Mo to 4 Mo; I to 3 Mo", "bonds_to_the_slab_Å": {"Mo1–Mo(s)": [2.46, 2.54, 2.69, 3.09], "I2–Mo(s)": [2.88, 3.37]}, "own_bonds_Å": {"Mo1–I2": 2.73}, "bader_charge_e": 0.22, "bader_charges_e": {"Mo1": 0.55, "I2": -0.33}, "work_function_eV": {"the_layer_alone": 5.43, "with_it": 5.12}, "wavenumbers_cm-1": "40 63 105 152 208 253", "to_the_nearest_spectators_Å": ["Mo1–O(l) 1.96", "Mo1–O(l) 3.54", "I2–O(l) 3.56"], "structure_Å": "Mo1 0.00 0.00 1.67; I2 -2.01 1.61 2.60; Mo(s) -0.71 -1.58 -0.18; Mo(s) -1.65 1.02 -0.20; Mo(s) 2.05 -1.58 -0.02; Mo(s) 1.08 1.08 -0.26; Mo(s) -2.44 3.53 -0.14; O(l) 0.63 -1.84 1.46; O(l) 3.44 -0.61 1.08; O(l) -1.09 4.64 0.98"}, "doubts": ["Some of these results are doubtful; see the notes after them."], "notes_on_the_results": {"doubts": ["In rev-vdW-DF2 1 of 3 starts of MoI* on the clean face didn't stay as they were. The lowest of those became Mo* + I*, 0.14 eV below the given state, which may be short-lived."]}, "run_times": ["a search for a fragment's layers with the learned potential PET-MAD (89 atoms): 1,288 s on 16 vCPUs (AMD EPYC).", "anneals by molecular dynamics, and relaxations with a learned potential, and not DFT (73 atoms): 126 s on one shared H100.", "relaxations with a learned potential, and not DFT, 2 runs (73 to 75 atoms): 1 s each on one shared H100.", "rev-vdW-DF2 relaxation of a slab in our DFT code, 8 runs (73 to 75 atoms): 36 to 285 s each on 16 vCPUs (AMD EPYC, Intel Xeon).", "rev-vdW-DF2 single point on a slab in our DFT code, with a search for lower electronic states, 3 runs (73 to 75 atoms): 18 to 935 s each on 16 vCPUs (AMD EPYC, Intel Xeon).", "a search for a fragment's poses with the learned potential PET-MAD (66 atoms): 122 s on 16 vCPUs (AMD EPYC).", "a search for a fragment's poses among spectators with the learned potential PET-MAD (75 atoms): 149 s on 16 vCPUs (Intel Xeon).", "r²SCAN+rVV10 single point on a slab in our DFT code, with a search for lower electronic states, 2 runs (73 to 75 atoms): 95 to 281 s each on 16 vCPUs (AMD EPYC, Intel Xeon).", "optB88-vdW single point on a slab in our DFT code, with a search for lower electronic states, 2 runs (73 to 75 atoms): 36 to 75 s each on 16 vCPUs (AMD EPYC, Intel Xeon).", "RPBE single point on a slab in our DFT code, with a search for lower electronic states, 2 runs (73 to 75 atoms): 32 to 150 s each on 16 vCPUs (AMD EPYC, Intel Xeon).", "rev-vdW-DF2 force constants of an adsorbate by finite differences in our DFT code (75 atoms): 219 s on 16 vCPUs (Intel Xeon)."]}